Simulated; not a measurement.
{"material": "amorphous Ta₈₇Ti₁₃ oxide", "nominal_atomic_percent": {"O": 70.89, "Ta": 25.33, "Ti": 3.78}, "how_its_cells_were_made": "The learned potential PET-MAD-S 1.6 cooled 6 melts of about 102 atoms (starting temperature 4000 to 4500 K) at 88 to 99 K/ps, with its pressure corrected to DFT's, to 45% of their starting temperature, and then to 300 K in a few ps. VASP, in r²SCAN+rVV10 without spin, then relaxed each glass's atoms and volume at 0 K. Springs kept the hot anions from pairing. So fast a quench leaves more disorder than a real glass has, and the composition may really crystallise or unmix.", "cell": "Number 1 of 6. One cell's values scatter about the glass's.", "atoms_in_the_cell": {"O": 73, "Ta": 26, "Ti": 4}, "structure": {"method": "A learned potential's quench, last relaxed in r²SCAN+rVV10 by our DFT code.", "cubic_cell_side_angstrom": 11.266, "positions_angstrom": {"O": [[3.04, 9.33, 9.01], [3.13, 9.72, 5.75], [4.4, 2.7, 7.75], [8.23, 4.79, 5.53], [0.65, 2.69, 9.92], [3.25, 4.52, 3.57], [11.03, 5.65, 9.74], [4.92, 7.6, 9.86], [4.29, 7.04, 4.31], [4.82, 10.4, 1.09], [6.56, 4.41, 0.71], [2.83, 0.66, 9.46], [3.11, 7.07, 6.48], [9.35, 2.32, 10.53], [0.14, 3.45, 4.23], [8.93, 7.42, 0.77], [1.3, 6.19, 4.56], [3.86, 0.86, 3.15], [0.69, 7.6, 2.21], [10.6, 3.63, 6.81], [8.98, 2.01, 5.74], [4.73, 9.63, 3.8], [6.8, 1.65, 0.09], [4.9, 2.93, 2.09], [7.69, 5.94, 2.62], [9.61, 8.33, 3.15], [7.0, 3.23, 3.7], [1.77, 2.62, 2.49], [7.2, 9.18, 2.58], [2.92, 2.56, 0.21], [1.06, 10.24, 7.3], [9.37, 10.63, 6.71], [2.05, 4.42, 6.25], [0.13, 4.1, 0.99], [8.83, 4.68, 11.1], [4.8, 4.81, 6.02], [1.84, 9.89, 3.35], [8.61, 10.6, 4.29], [4.59, 2.37, 5.09], [0.3, 11.11, 10.04], [9.01, 10.98, 9.55], [6.45, 0.41, 2.58], [1.37, 7.65, 8.31], [10.08, 5.67, 4.1], [10.25, 1.17, 3.3], [10.44, 8.65, 8.84], [6.39, 8.92, 5.47], [2.68, 6.78, 10.29], [3.91, 5.43, 8.52], [8.99, 4.93, 8.25], [0.13, 8.61, 5.17], [2.11, 10.96, 0.98], [0.05, 1.38, 0.85], [5.58, 11.06, 10.03], [4.79, 0.07, 7.3], [5.78, 6.99, 0.97], [9.39, 3.55, 2.42], [0.36, 0.35, 5.22], [3.49, 5.37, 1.04], [6.42, 3.82, 9.4], [7.4, 9.45, 0.04], [8.6, 0.0, 1.04], [10.85, 6.26, 6.71], [1.12, 8.69, 10.82], [4.9, 8.19, 7.51], [6.31, 0.62, 5.06], [7.01, 9.47, 8.33], [7.34, 6.73, 10.08], [3.11, 8.44, 1.38], [6.45, 5.98, 7.62], [8.51, 7.63, 7.86], [6.83, 2.88, 7.03], [10.59, 9.9, 1.09]], "Ta": [[1.28, 10.04, 5.37], [6.79, 10.22, 4.12], [10.07, 6.52, 8.31], [1.13, 9.24, 1.27], [1.7, 1.35, 10.8], [11.13, 2.62, 2.54], [11.03, 7.29, 3.81], [6.49, 11.06, 0.48], [6.53, 7.57, 8.59], [8.78, 9.1, 1.52], [3.24, 3.67, 1.84], [0.34, 4.69, 5.61], [3.95, 7.09, 0.36], [10.62, 4.02, 10.63], [3.32, 5.52, 5.15], [3.28, 7.29, 8.5], [1.03, 9.42, 8.98], [8.63, 3.59, 6.82], [8.86, 9.69, 8.16], [4.5, 8.43, 5.54], [3.58, 10.48, 2.5], [9.9, 0.51, 11.04], [7.41, 6.12, 0.62], [5.29, 4.37, 7.9], [8.38, 4.57, 3.58], [5.63, 1.91, 3.56]], "Ti": [[4.22, 10.86, 8.91], [5.35, 1.67, 6.57], [9.76, 0.56, 5.02], [7.38, 3.29, 10.82]]}}, "density": {"method": "The volume that VASP's r²SCAN+rVV10 gave after the learned potential's quench.", "known_error": "It was 4% from the measured density (root mean square) in 45 oxide glasses and dense films.", "g_per_cm3": 7.04}, "thermal_conductivity": {"method": "Calculated by the harmonic theory of Allen and Feldman, in r²SCAN+rVV10 without spin, by our plane-wave PAW DFT code. That relaxed the cell's atoms again at its volume, to 0.003 eV/Å, and found its force constants by perturbation theory, at 500 eV and Γ. They were interpolated to 4×4×4 wavevectors, with the long-ranged forces of the Born charges. A mode's diffusivity sums its couplings to the others by the heat flux, and we gave that sum's delta function a Gaussian's standard deviation of 1.1 meV, which is four spacings of the lower half of the modes. The modes have Bose–Einstein statistics, and the structure is frozen at every temperature. Anharmonicity, the long free paths of sound waves, any electrons' heat and a film's interfaces are left out.", "known_error": "It usually reads low, and it failed its check on films. For about 55 bulk oxide glasses at room temperature, it gave a median 0.8 of the measured value, and 0.65 to 1.1 for eight in ten. About a quarter of those were measured as diffusivities, which we multiplied by our own heat capacities. For 19 oxide and nitride films the median was 0.8 too, but that range was 0.5 to 1.6, and it predicted the changes between one laboratory's films no better than assuming none. In–Zn and In–Ga–Zn oxides read 0.45 to 0.75, and no oxide of Hf or Zr could be checked. Other temperatures are nearly unchecked, and the cold values can be much lower still, as Si₃N₄'s was at 100 K.", "at_300_k_w_per_m_k": 0.688, "along_x_y_and_z_at_300_k_w_per_m_k": [0.68, 0.686, 0.697], "by_temperature_w_per_m_k": {"100 K": 0.357, "150 K": 0.481, "200 K": 0.571, "250 K": 0.638, "300 K": 0.688, "400 K": 0.754, "500 K": 0.793, "600 K": 0.818}}, "dielectric_response": {"method": "Perturbation theory in r²SCAN+rVV10 by our DFT code, on a shifted 2×2×2 mesh, with the ions' part from the harmonic modes at Γ. One soft mode can dominate that part in a cell.", "known_error": "These weren't themselves checked against measurements. In 356 oxide cells both constants were a median 2% above those of a method in VASP, whose static constant erred by about 25% against measured oxides. That one was 1.6 to 1.8 times too high for five of nine films with much La or Zr, and only 0.4 to 0.6 of the four highest measured constants, those of Nb₂O₅, SrTa₂O₆, LaLuO₃ and a bismuth borate.", "electronic_dielectric_constant": 4.37, "static_dielectric_constant": 25.1, "mean_born_charges_e": {"O": -2.52, "Ta": 6.28, "Ti": 5.18}}, "run_times": ["r²SCAN+rVV10 relaxation, perturbation theory with a field and Allen–Feldman sums in our DFT code (103 atoms): 684 s on 16 vCPUs (AMD EPYC)."]}